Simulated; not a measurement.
{"formula": "Li2TlSb", "space_group": "Fm-3m", "property": "refractive index and optical absorption", "method": {"name": "r²SCAN by independent particles, moved to HSE06's gap, without excitons, local fields, phonons or spin–orbit coupling", "program": "dft", "known_error": "In our test on PbTe, whose gap spin–orbit coupling nearly closes, this method falsely made it a solar cell of 28% efficiency."}, "notes": ["If p, d or f levels of Tl and Sb form a band edge, spin–orbit coupling mixes them, which can brighten a weak or forbidden transition, though not one that parity forbids.", "The onsets share the error of HSE06's gap. In our tests on 56 compounds of Tl, Pb or Bi, HSE06 without spin–orbit coupling missed the measured gap by 0.5 eV on average, and was usually too wide.", "The remaining notes are on the crystal's structure and ground state.", "The ground state's two gaps alone don't show whether spin–orbit coupling has inverted the bands.", "With spin–orbit coupling a gap in r²SCAN is usually too narrow, unless the bands are inverted, so it needn't be nearer the real one than the gap without."], "caution": "Some of these results are doubtful; see the notes after them.", "structure": {"cell": {"a": 7.047}, "sites": [["Li", "8c", 0.25, 0.25, 0.25], ["Tl", "4a", 0, 0, 0], ["Sb", "4b", 0.5, 0.5, 0.5]], "relaxed_in": "r²SCAN", "starting_structure": "a calculated one from the Alexandria database"}, "values": {"refractive_index_at_long_wavelengths": 6.37, "electronic_permittivity": 40.6, "refractive_index_at_589_nm": 2.46, "abbe_number": null, "onset_of_direct_absorption_at_1_per_μm_eV": 0.63, "onset_above_band_gap_eV": 0.12, "onset_of_direct_absorption_at_10_per_μm_eV": 0.91, "direct_absorption_at_589_nm_per_μm": 120, "efficiency_of_an_ideal_solar_cell_0.5_μm_thick_by_direct_absorption_percent": 14.2}, "ground_state": {"method": "r²SCAN", "program": "dft", "energy_above_hull_meV_per_atom": 39, "magnetic_order": "none"}, "notes_on_the_results": {"notes": ["Spin–orbit coupling takes much of HSE06's gap, so this spectrum, which lacks it, may be far from the real one.", "Every transition is moved down by 0.02 eV, which makes the least direct gap 0.51 eV, as in HSE06. That is also its band gap.", "The transition across r²SCAN's least direct gap, at L, is weak: its Kane energy 2|p|²/m is 0.83 eV, as a mean over polarisations. The first transition at that point whose mean Kane energy is 1 eV or more lies 0.12 eV higher.", "Up to 8 eV, the mean ε₂, smoothed by 0.1 eV, has peaks of 87 at 1.4 eV and 7.1 at 4.7 eV.", "Light of 589 nm lies above the direct gap, so the index there is the real part of a complex one, which we haven't tested and which can change fast with the wavelength. The index doesn't rise from 656 nm to 486, where it is 3.79 and 1.35, so it has no Abbe number.", "Sunlight (AM1.5G) offers 66.6 mA/cm² above the band gap of 0.51 eV, of which a film 500 nm thick on a mirror, with no reflection at its front, absorbs 62.3. With only the radiative loss of a perfect absorber with that gap, a film's efficiency would be 14.2%.", "Spin–orbit coupling, which is left out, narrows the least direct gap by 0.37 eV, and may move the onsets by as much. A solar cell's efficiency could be far from this one.", "Spin–orbit coupling may invert these bands, which would make this spectrum's edge false.", "The remaining notes are on the crystal's structure and ground state.", "Without spin–orbit coupling, a narrow gap in r²SCAN of a compound of Sb, Te, Hg or Tl can be too wide as well as too narrow."]}, "run_times": {"this_property": ["HSE06 single point with band energies (4 atoms, 6×6×6 k-mesh, bands at 1 k-point): 8 s on 16 vCPUs (AMD EPYC).", "r²SCAN single point with independent-particle optics (4 atoms, 6×6×6 k-mesh, 35 bands, k·p interpolation between the k-points): 23 s on 4 vCPUs (Intel Xeon).", "r²SCAN single point with independent-particle optics (4 atoms, 6×6×6 k-mesh, 1 k-point for the optics, 7 empty bands): 6 s on 4 vCPUs (Intel Xeon).", "Together these used 4.1 vCPU-minutes."]}}